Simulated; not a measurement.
{"formula": "La2O2(SeO4)", "space_group": "C2/c", "property": "spin–orbit splittings at the band edges", "method": {"name": "r²SCAN with spin–orbit coupling", "program": "dft", "known_error": "In our tests on 11 semiconductors with no atom heavier than tellurium, r²SCAN's split-off energies were typically 5% under the measured ones (in Carrier and Wei, arXiv:cond-mat/0403409), while its gaps are usually too narrow, and its spin splittings have had only one test against measurement (Sakano et al., arXiv:1205.3005)."}, "notes": ["The bands, and so the gap, were made self-consistent with spin–orbit coupling, with no atom moved.", "The crystal has an inversion, which with time reversal keeps every level twofold, so no band's spins are split.", "Coordinates of k are in the reciprocal axes of the conventional cell.", "The remaining notes are on the crystal's structure and ground state.", "The gap in r²SCAN is typically 20 to 30% too narrow, by our tests."], "values": {"r²SCAN_gap_without_the_coupling_eV": 4.11, "r²SCAN_gap_with_the_coupling_eV": 4.11, "valence_top_at": "near k = (0.75, 0.31, −0.38)", "conduction_bottom_at": "Γ", "valence_spin_splitting_meV": 0, "valence_spin_splitting_coefficient_α_eV_Å": 0, "conduction_spin_splitting_meV": 0, "conduction_spin_splitting_coefficient_α_eV_Å": 0}, "structure": {"cell": {"a": 14.557, "b": 4.386, "c": 8.491, "beta": 107.18}, "sites": [["La", "8f", 0.1708, 0.0065, 0.0853], ["Se", "4e", 0, 0.4542, 0.25], ["O", "8f", 0.001, 0.2301, 0.4067], ["O", "8f", 0.0985, 0.3397, 0.7982], ["O", "8f", 0.2463, 0.4811, 0.6232]], "relaxed_in": "r²SCAN", "starting_structure": "a calculated one from the Open Quantum Materials Database"}, "ground_state": {"method": "r²SCAN", "program": "dft", "energy_above_hull_meV_per_atom": 0, "magnetic_order": "none"}, "notes_on_the_results": {"notes": ["Without the coupling, neither edge is a threefold level that lies clear of the other bands, so no split-off energy is given."]}, "run_times": {"this_property": ["r²SCAN+SOC single point with band energies (18 atoms, 36 k-points, with a search for the band edges over many further k-points): 22 s on 16 vCPUs (AMD EPYC)."]}}